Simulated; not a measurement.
{"formula": "AlSiP", "space_group": "P3m1", "property": "elastic stiffness", "method": {"name": "r²SCAN, from the stresses under strains of about 1% with the atoms relaxed, at 0 K", "program": "dft", "known_error": "In our tests of r²SCAN on semiconductors and insulators without moments, the bulk modulus was typically 6% from the measured one (167 crystals), and the shear modulus 4%, mostly too high (57)."}, "notes": ["The constants are the independent ones, in Voigt's notation, with x along a and y in the plane of a and b.", "The first three moduli are a polycrystal's, as Hill's means of Reuss's and Voigt's bounds, and they give the sound speeds and the Debye temperature. The hydrostatic bulk modulus is a single crystal's, in the limit of zero pressure. The minimum conductivity is Cahill's estimate of what vibrations alone would carry in the same solid fully disordered, at high temperature, and isn't the crystal's.", "An elastically stable crystal can still have unstable vibrations.", "The remaining notes are on the crystal's structure and ground state.", "The gap in r²SCAN is typically 20 to 30% too narrow, by our tests."], "structure": {"cell": {"a": 3.865, "c": 9.527}, "sites": [["Al", "1a", 0, 0, 0], ["Al", "1b", "1/3", "2/3", 0.3331], ["Si", "1a", 0, 0, 0.7401], ["Si", "1c", "2/3", "1/3", 0.6586], ["P", "1b", "1/3", "2/3", 0.0863], ["P", "1c", "2/3", "1/3", 0.4181]], "relaxed_in": "r²SCAN", "starting_structure": "a calculated one from the Alexandria database"}, "values": {"bulk_modulus_GPa": 90.6, "shear_modulus_GPa": 56.0, "young_modulus_GPa": 139, "poisson_ratio": 0.24, "elastically_stable": true, "elastic_constants_GPa": {"C11": 174, "C12": 53.1, "C13": 43.2, "C33": 189, "C44": 48.9, "C14": -13.8}, "density_g_per_cm3": 2.32, "hydrostatic_bulk_modulus_GPa": 90.6, "bulk_modulus_bounds_GPa": [90.6, 90.6], "shear_modulus_bounds_GPa": [53.8, 58.1], "universal_anisotropy_index": 0.41, "bulk_over_shear_modulus": 1.62, "young_moduli_along_x_y_z_GPa": [146, 146, 172], "linear_compressibilities_along_x_y_z_per_TPa": [3.72, 3.72, 3.6], "longitudinal_sound_speed_km_per_s": 8.44, "transverse_sound_speed_km_per_s": 4.91, "mean_sound_speed_km_per_s": 5.45, "debye_temperature_K": 593, "minimum_lattice_thermal_conductivity_W_per_m_K": 1.4}, "ground_state": {"method": "r²SCAN", "program": "dft", "energy_above_hull_meV_per_atom": 58, "magnetic_order": "none"}, "run_times": {"this_property": ["r²SCAN relaxation in a fixed cell for the elastic constants, 4 runs (6 atoms, 144 k-points, 4 steps): 14 to 16 s each on 4 vCPUs (AMD EPYC), summing to 58 s."]}}